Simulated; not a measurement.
{"title": "First ligand exchange, on α-cristobalite SiO₂(101) with 4.9 single silanols per nm²: BCl₃ binds at O–H and loses Cl as HCl, helped by one H₂O from the gas, which passes the proton on", "sort": "first ligand exchange", "process": "Steps of this sort occur in a precursor's half-cycle of atomic layer deposition. These molecules and this surface are one of many combinations that were calculated for comparison, and need not be a working process.", "equation": "O–H* + BCl₃ + H₂O → O–BCl₂* + HCl + H₂O", "notation": "A star marks what is bound to the surface. Energies from the gas include the helping molecule's own adsorption.", "surface": "α-cristobalite SiO₂(101) with 4.9 single silanols per nm²", "molecules": ["BCl₃, boron trichloride", "H₂O, water", "HCl, hydrogen chloride"], "series": [{"series": "on α-cristobalite SiO₂(101) with 4.9 single silanols per nm²: BCl₃ binds at O–H and loses Cl as HCl, with or without a helper, whose own adsorption counts in energies from the gas", "what_changes": "the helping molecule", "here": "one H₂O from the gas, which passes the proton on"}], "method": {"slab": "The slab was cut from the bulk crystal, with two sheets of tetrahedra. Its lowest layers are held at the bulk's places, and their cut bonds are capped with H. Its top was annealed with the learned potential PET-MAD-S 1.6, and r²SCAN+rVV10 then chose among several forms. The cell has r²SCAN+rVV10's own lattice constants. For this record DFT relaxed all but the 40 held atoms of the slab's 112 (Si₃₂H₁₆O₆₄), in a periodic cell of 12.86 by 12.86 Å at 99° (1.63 nm²) that is 25 Å high. Any DFT that went into making the slab beforehand, as for its lattice constants, was done in our DFT code, another plane-wave PAW code.", "dft": "Plane-wave PAW DFT in VASP 6.6.1, with a cutoff of 500 eV, the Γ point alone, Gaussian smearing of 0.01 eV and a dipole correction. Each gas is one molecule in a box, at the same cutoff. The PAW datasets are VASP's B_GW, Cl_h, H_GW, O_GW_new and Si, whose projectors are applied in real space on slabs. Structures were converged on r²SCAN+rVV10's own forces, to 0.03 eV/Å unless a doubt says otherwise, by our optimiser, in which a learned potential only chooses the next point. Each energy is then a single point from a fresh start, with its total moment held at a whole number. Where a closed shell on a slab had orbitals that polarise easily, or a narrow gap, a start with opposed moments was tried too, and a triplet if that won, if the gap was narrow or, in r²SCAN+rVV10, if one atom had filled and empty levels close together. A molecule with a small gap was tried at other total moments. Other methods began from r²SCAN+rVV10's moments, and on a slab kept an open shell's total. The lowest state is given, and that search can miss a lower one. The values in HSE06-D3(BJ), rev-vdW-DF2 and RPBE are such single points on r²SCAN+rVV10's structures, and not those methods' own minima or saddles. RPBE has no dispersion term, so can put a state that dispersion binds, as it does a large adsorbed molecule, far too high. Short launches in RPBE start each run, seed its spins, and print the charges of r²SCAN+rVV10's orbitals, which they then hold still. Their energies and forces, of which VASP can warn, aren't used.", "search": "Paths were searched with the potential PET-MAD (PET-MAD-S 1.6, learned from r²SCAN without spin), with D3(BJ) added. From 4 choices of reacting atoms it relaxed 224 poses with the bonds half made, tried to climb from 33 of them to saddles, and drove the bonds from 20 other starts, and found 24 paths, repeats included. A second learned potential made 164 further searches for saddles and relaxed 200 poses of the adsorbed gas. The path that is given began as the second potential's proposal. 8 of the lowest paths were then tried in DFT. The record gives one that runs downhill from the gas if there is one, and otherwise the lowest, preferring those without side reactions. Each saddle has a negative curvature in DFT, and was followed down on both sides. A lower path, or another reaction altogether, may exist. Any barrier between the gas and the path's start wasn't searched for in DFT.", "clusters": "A value “on a cluster” is the slab's in HSE06-D3(BJ), plus the named method's less HSE06-D3(BJ)'s on H10BCl3O3Si2, which is cut from each structure around the reacting atoms, with H on its 6 cut bonds. A gas is its own cluster. Those runs are PySCF's, all-electron and scalar-relativistic (X2C), with density fitting and no counterpoise correction. The functionals are in x2c-TZVPPall with added diffuse functions, and the VV10 and rVV10 terms are evaluated on densities that were converged without them. CCSD(T) is on restricted Hartree–Fock orbitals in x2c-TZVPPall, with a frozen core, and without the empty natural orbitals that MP2 and HSE06 hardly fill. MP2 adds those orbitals and the step to x2c-QZVPPall with diffuse functions, without extrapolating. Whatever the cluster leaves out, such as most of a molecule's binding by dispersion, stays the hybrid's. As a test of the cut, the change from r²SCAN+rVV10 to HSE06-D3(BJ) in the barrier differs by 0.00 eV between cluster and slab, or 0% of that value. In six other cases, ωB97M-V's values on a cluster lay a mean 0.07 eV (6%) from its values on the whole slab in our DFT code, mostly binding more, and 0.19 eV (25%) for one adsorption.", "zero_point_terms": "They are harmonic, from the vibrations of 12 atoms at and around the reacting bonds, with all the others held. Each is for r²SCAN+rVV10's own states, and needn't suit a method whose value is between others. DFT's are from central differences of 0.03 Å, which soften the turning of an X–H, so that a free H₂'s or HF's reads up to about 200i cm⁻¹. "}, "known_errors": ["This sort of step missed our check against measurements. Against 4 measured apparent activation energies, of silanes with silica's OH and of water with Al–CH₃, with zero-point terms added, r²SCAN+rVV10 was off by 0.27 eV on average (31% of their mean size), and too low in 2. On the same structures the error was 0.26 eV (30%) in HSE06-D3(BJ), 0.28 eV (33%) in rev-vdW-DF2, 0.48 eV (56%) in RPBE. Of 5 differences over 0.3 eV between those cases, r²SCAN+rVV10 had the right sign in 3, and was off by 0.45 eV (55%) on average. One reference was measured in supercritical CO₂, and one is our slope through two measured rates. No barrier of a metal precursor, or on a nitride, was checked. As a rough test of energies, one molecule's ligand exchanges in r²SCAN+rVV10 released this share of a whole cycle's measured heat, which includes the film's condensation: 72% for Al₂O₃. These checks, and any counts of repeated searches, are from calculations in our DFT code, another code. On our DFT code's structures for 81 cases, VASP's barriers and energies differed from that code's by a mean 0.016 eV in r²SCAN+rVV10 (1.4% of their mean size), by 0.009 eV or less in HSE06-D3(BJ) and RPBE (under 1%), and by 0.031 eV in rev-vdW-DF2 (3%). In the 38 quickest of 64 cases that were repeated whole, r²SCAN+rVV10's values differed by a median 0.013 eV (1%). But three of those searches ended with another path or site, and had values up to fourfold, or 1.5 eV, apart.", "In 97 random steps of this kind, searched with one potential, a second search with twice the tries found a path more than 0.1 eV lower, or one with no barrier, in 16, where barriers averaged 0.9 eV. Three slower ones hadn't ended, and neither search can find a mechanism that wasn't among its routes.", "In our DFT code, a finer k-mesh moved barriers and reaction energies by under 0.01 eV on average (under 1%), and by 0.17 eV at most.", "Energies are electronic ones, extrapolated to no smearing, with no zero-point, thermal or entropy terms and no spin–orbit coupling. They hold for this slab and coverage, and the slab's size wasn't varied for this case."], "doubts": ["Some of these results are doubtful; see the notes after them."], "reacting_bonds": {"site_and_mechanism": "at an OH bonded to one Si, with that group's own hydrogen, with H₂O passing the proton on", "bonds_to_form": ["H102–O117", "H118–Cl115", "B113–O98"], "bonds_to_break": ["O117–H118", "O98–H102"], "bonds_free_to_break_or_stay": ["B113–Cl115"]}, "outcome": "Two saddles were found on the path. The path's largest rise is from intermediate 2 to the products apart.", "values": [{"quantity": "barrier", "definition": "The energy of saddle 2 less that of intermediate 2. It's the path's largest rise from a minimum to a later saddle.", "eV": {"r²SCAN+rVV10": 0.52, "CCSD(T) on a cluster": 0.52, "HSE06-D3(BJ)": 0.56, "rev-vdW-DF2": 0.53, "RPBE": 0.28, "ωB97M-V on a cluster": 0.55}, "agreement": "The slab's 3 methods with dispersion span 0.04 eV, or 8% of r²SCAN+rVV10's value.", "zero_point_term_to_add_eV": {"r²SCAN+rVV10": -0.11}}, {"quantity": "saddle's energy from the gas", "definition": "The energy of saddle 2 less that of the reactants apart. It's negative where the saddle lies below the gas's level. In RPBE, another of the path's saddles or minima gives a larger value, which is the one given.", "eV": {"r²SCAN+rVV10": -1.46, "CCSD(T) on a cluster": -1.29, "HSE06-D3(BJ)": -1.42, "rev-vdW-DF2": -1.29, "RPBE": -0.03, "ωB97M-V on a cluster": -1.37}, "agreement": "The slab's 3 methods with dispersion agree on the sign, and span 0.17 eV, or 12% of r²SCAN+rVV10's value.", "zero_point_term_to_add_eV": {"r²SCAN+rVV10": 0.03}}, {"quantity": "reverse barrier", "definition": "The energy of saddle 1 less that of intermediate 2. It's the largest such rise on the way back from the path's end.", "eV": {"r²SCAN+rVV10": 0.49, "CCSD(T) on a cluster": 0.47, "HSE06-D3(BJ)": 0.48, "rev-vdW-DF2": 0.48, "RPBE": 0.51, "ωB97M-V on a cluster": 0.52}, "agreement": "The slab's 3 methods with dispersion span 0.01 eV, or 2% of r²SCAN+rVV10's value.", "zero_point_term_to_add_eV": {"r²SCAN+rVV10": -0.07}}, {"quantity": "largest rise", "definition": "Each method's own largest rise from one state to a later one, between the reactants and the products, among the states that it calculated. In r²SCAN+rVV10 it's from intermediate 2 to the products apart.", "eV": {"r²SCAN+rVV10": 1.36, "CCSD(T) on a cluster": 1.07, "HSE06-D3(BJ)": 1.3, "rev-vdW-DF2": 1.23, "RPBE": 0.28, "ωB97M-V on a cluster": 1.19}, "agreement": "The slab's 3 methods with dispersion span 0.13 eV, or 10% of r²SCAN+rVV10's value.", "zero_point_term_to_add_eV": {"r²SCAN+rVV10": -0.25}}, {"quantity": "adsorption energy", "definition": "The energy of the adsorbed complex less that of the reactants apart. It's negative where the gas binds, before it reacts. Only places near the reacting sites were searched.", "eV": {"r²SCAN+rVV10": -1.56, "CCSD(T) on a cluster": -1.48, "HSE06-D3(BJ)": -1.58, "rev-vdW-DF2": -1.42, "RPBE": -0.24, "ωB97M-V on a cluster": -1.55}, "agreement": "The slab's 3 methods with dispersion agree on the sign, and span 0.16 eV, or 10% of r²SCAN+rVV10's value. RPBE, without dispersion, has the same sign as r²SCAN+rVV10.", "zero_point_term_to_add_eV": {"r²SCAN+rVV10": 0.14}}, {"quantity": "reaction energy", "definition": "The energy of the products apart less that of the reactants apart. It's negative where the step releases energy. The surface after was relaxed from this path's end, and may not be in its lowest form.", "eV": {"r²SCAN+rVV10": -0.62, "CCSD(T) on a cluster": -0.74, "HSE06-D3(BJ)": -0.68, "rev-vdW-DF2": -0.59, "RPBE": -0.31, "ωB97M-V on a cluster": -0.72}, "agreement": "The slab's 3 methods with dispersion agree on the sign, and span 0.09 eV, or 15% of r²SCAN+rVV10's value. RPBE, without dispersion, has the same sign as r²SCAN+rVV10.", "zero_point_term_to_add_eV": {"r²SCAN+rVV10": -0.1}}, {"quantity": "reaction energy to the lowest product found", "definition": "The same equation's energy, to the lowest product of a separate search over sites and conformers, which a learned potential proposed and DFT relaxed. No path to that product was calculated. This case's series take this value. Its route or site, before it relaxed: at an OH bonded to one Si, with that group's own hydrogen, with H₂O passing the proton on. In it O98 is bonded to B113 and Si74; B113 is bonded to O98, Cl114 and Cl116. It's the lower of the two in r²SCAN+rVV10, but in RPBE the product of the plain reaction energy lies lower.", "eV": {"r²SCAN+rVV10": -0.68, "HSE06-D3(BJ)": -0.71, "rev-vdW-DF2": -0.63, "RPBE": -0.25}, "agreement": "The slab's 3 methods with dispersion agree on the sign, and span 0.08 eV, or 12% of r²SCAN+rVV10's value. RPBE, without dispersion, has the same sign as r²SCAN+rVV10."}, {"quantity": "reaction energy before anything leaves", "definition": "The energy of the path's end less that of the reactants apart.", "eV": {"r²SCAN+rVV10": -1.47, "CCSD(T) on a cluster": -1.32, "HSE06-D3(BJ)": -1.42, "rev-vdW-DF2": -1.29, "RPBE": -0.28, "ωB97M-V on a cluster": -1.39}, "agreement": "The slab's 3 methods with dispersion agree on the sign, and span 0.18 eV, or 12% of r²SCAN+rVV10's value. RPBE, without dispersion, has the same sign as r²SCAN+rVV10.", "zero_point_term_to_add_eV": {"r²SCAN+rVV10": 0.05}}, {"quantity": "desorption energy of what leaves", "definition": "The energy of the products apart less that of the path's end. It includes the surface's relaxation afterwards, and no barrier to it was searched for.", "eV": {"r²SCAN+rVV10": 0.84, "CCSD(T) on a cluster": 0.58, "HSE06-D3(BJ)": 0.74, "rev-vdW-DF2": 0.7, "RPBE": -0.02, "ωB97M-V on a cluster": 0.67}, "agreement": "The slab's 3 methods with dispersion agree on the sign, and span 0.14 eV, or 17% of r²SCAN+rVV10's value.", "zero_point_term_to_add_eV": {"r²SCAN+rVV10": -0.16}}], "rate_constants": {"about": "log₁₀ of rates in s⁻¹ over one saddle at one site, by harmonic transition-state theory. Each takes its method's energies, and r²SCAN+rVV10's quantum vibrations of the atoms that the zero-point terms cover, with those under 50 cm⁻¹ raised to that. The spread is that of the methods with dispersion. It isn't the whole error, since tunnelling, other paths, anharmonic motion and the other atoms' entropy are left out. None is given where a barrier is too low for the theory, or from a molecule that the method binds by under 3kT. They haven't been checked against measurements, and aren't rates of growth or etching.", "tables": [{"of": "From intermediate 2 over saddle 2. The products lie above this saddle, so the whole step can be far slower.", "rates": [{"celsius": 100, "log10_per_second": {"r²SCAN+rVV10": 8.6, "CCSD(T) on a cluster": 8.7, "HSE06-D3(BJ)": 8.1, "rev-vdW-DF2": 8.6, "RPBE": 11.9, "ωB97M-V on a cluster": 8.3}, "spread_in_decades": 0.6}, {"celsius": 200, "log10_per_second": {"r²SCAN+rVV10": 10.0, "CCSD(T) on a cluster": 10.0, "HSE06-D3(BJ)": 9.5, "rev-vdW-DF2": 9.9, "RPBE": null, "ωB97M-V on a cluster": 9.7}, "spread_in_decades": 0.5}, {"celsius": 300, "log10_per_second": {"r²SCAN+rVV10": 10.9, "CCSD(T) on a cluster": 10.9, "HSE06-D3(BJ)": 10.5, "rev-vdW-DF2": 10.8, "RPBE": null, "ωB97M-V on a cluster": 10.7}, "spread_in_decades": 0.4}, {"celsius": 400, "log10_per_second": {"r²SCAN+rVV10": 11.5, "CCSD(T) on a cluster": 11.6, "HSE06-D3(BJ)": 11.2, "rev-vdW-DF2": 11.5, "RPBE": null, "ωB97M-V on a cluster": 11.4}, "spread_in_decades": 0.4}]}, {"of": "Backwards from intermediate 2 over saddle 1. The molecule can desorb instead, so this doesn't rank gases by how readily they react.", "rates": [{"celsius": 100, "log10_per_second": {"r²SCAN+rVV10": 7.0, "CCSD(T) on a cluster": 7.3, "HSE06-D3(BJ)": 7.1, "rev-vdW-DF2": 7.1, "RPBE": null, "ωB97M-V on a cluster": 6.5}, "spread_in_decades": 0.8}, {"celsius": 200, "log10_per_second": {"r²SCAN+rVV10": 8.2, "CCSD(T) on a cluster": 8.5, "HSE06-D3(BJ)": 8.3, "rev-vdW-DF2": 8.3, "RPBE": null, "ωB97M-V on a cluster": 7.8}, "spread_in_decades": 0.7}, {"celsius": 300, "log10_per_second": {"r²SCAN+rVV10": 9.0, "CCSD(T) on a cluster": 9.2, "HSE06-D3(BJ)": 9.1, "rev-vdW-DF2": 9.1, "RPBE": null, "ωB97M-V on a cluster": 8.7}, "spread_in_decades": 0.5}, {"celsius": 400, "log10_per_second": {"r²SCAN+rVV10": 9.6, "CCSD(T) on a cluster": 9.8, "HSE06-D3(BJ)": 9.7, "rev-vdW-DF2": 9.7, "RPBE": null, "ωB97M-V on a cluster": 9.4}, "spread_in_decades": 0.4}]}]}, "notes": ["Where two minima follow each other on the path, the saddle between them wasn't located. They can differ in conformation or in bonding.", "HSE06-D3(BJ)'s exact exchange is on VASP's coarser grid (PRECFOCK = Fast). "], "states": {"about": "All of these are r²SCAN+rVV10's, unless a key names another method. An atom's number is its place in the cell, and a bonded neighbour is any atom within about 1.3 times the sum of the covalent radii, which at a saddle can be a mere contact. Energies count from the surface before the step, with any arriving gas far away. An imaginary wavenumber is from DFT's curvature along a direction that the optimiser's model gave, so its size is roughly a lower limit. Stiff vibrations are the harmonic ones above 1300 cm⁻¹, of the atoms around the reacting bonds alone. A slab's gap and edges are those of the whole thin slab at its k-points, surface states and underside included, so they aren't the material's own. Where a molecule has no bound empty level, its LUMO is a state of its box. The dipole is the whole cell's, and is positive where its positive end is on top. Bader's charges are from VASP's smooth valence density, in basins that critic2 found, and in tests lay up to 0.23 e from those of our DFT code (about 6% of Si's, and 10% of H's). ", "in_order": [{"state": "the surface before the step", "is": "a minimum", "lengths_Å": {"O98–H102": 0.97}, "stiff_vibrations_per_cm": [3663, 3706], "bonded_neighbours_Å": {"O98": "H102 0.97, Si74 1.63", "H102": "O98 0.97"}, "bader_charges_e": {"O98": -1.49, "H102": 0.69}, "gap_eV": {"r²SCAN+rVV10": 6.71, "HSE06-D3(BJ)": 7.75}, "band_edges_from_the_vacuum_eV": {"r²SCAN+rVV10": {"highest_filled": -8.31, "lowest_empty": -1.59}, "HSE06-D3(BJ)": {"highest_filled": -9.19, "lowest_empty": -1.44}}, "dipole_e_Å": -0.1}, {"state": "the first arriving gas", "is": "a molecule of BCl₃", "lengths_Å": {"B113–Cl115": 1.74}, "bonded_neighbours_Å": {"B113": "Cl114 1.74, Cl115 1.74, Cl116 1.74", "Cl115": "B113 1.74"}, "bader_charges_e": {"B113": 2.09, "Cl115": -0.7}, "homo_lumo_gap_eV": {"r²SCAN+rVV10": 5.67, "HSE06-D3(BJ)": 6.54}}, {"state": "the second arriving gas", "is": "a molecule of H₂O", "lengths_Å": {"O117–H118": 0.96}, "stiff_vibrations_per_cm": [1629, 3778, 3882], "bonded_neighbours_Å": {"O117": "H118 0.96, H119 0.96", "H118": "O117 0.96"}, "bader_charges_e": {"O117": -1.25, "H118": 0.62}, "homo_lumo_gap_eV": {"r²SCAN+rVV10": 7.19, "HSE06-D3(BJ)": 7.95}}, {"state": "the adsorbed complex", "is": "a minimum off the path, the lowest that was found with the gas whole, which may lie at another site", "energy_eV": -1.56, "lengths_Å": {"H118–Cl115": 2.44, "O117–H118": 0.97, "B113–Cl115": 1.84, "B113–O105": 1.55, "O117–H109": 1.51}, "stiff_vibrations_per_cm": [1632, 3317, 3591, 3617, 3665], "bonded_neighbours_Å": {"O105": "H109 1.04, B113 1.55, Si81 1.69", "H109": "O105 1.04", "B113": "O105 1.55, Cl116 1.83, Cl115 1.84, Cl114 1.85", "Cl115": "B113 1.84", "O117": "H118 0.97, H119 0.99", "H118": "O117 0.97"}, "bader_charges_e": {"O105": -1.55, "H109": 0.69, "B113": 2.12, "Cl115": -0.7, "O117": -1.33, "H118": 0.68, "sum over the atoms from the gas": 0.05}, "gap_eV": {"r²SCAN+rVV10": 6.0, "HSE06-D3(BJ)": 6.85}, "dipole_e_Å": -0.32, "other_bonds_since_the_reactants": "O105–B113 formed"}, {"state": "the path's start", "is": "a minimum", "energy_eV": -1.51, "lengths_Å": {"H102–O117": 1.42, "H118–Cl115": 2.29, "B113–O98": 1.55, "O117–H118": 0.98, "O98–H102": 1.07, "B113–Cl115": 1.86}}, {"state": "saddle 1", "is": "a saddle", "energy_eV": -1.5, "lengths_Å": {"H102–O117": 1.18, "H118–Cl115": 2.13, "B113–O98": 1.5, "O117–H118": 0.99, "O98–H102": 1.24, "B113–Cl115": 1.89}, "angles_deg": {"H118–O117–H102": 97, "O98–H102–O117": 168, "O117–H118–Cl115": 136, "B113–Cl115–H118": 88, "H102–O98–B113": 107, "Cl115–B113–O98": 107}, "stiff_vibrations_per_cm": [1399, 1659, 1764, 2939, 3331, 3650], "bonded_neighbours_Å": {"O98": "H102 1.24, B113 1.50, Si74 1.67", "H102": "O117 1.18, O98 1.24", "B113": "O98 1.50, Cl114 1.83, Cl116 1.86, Cl115 1.89", "Cl115": "B113 1.89", "O117": "H118 0.99, H119 1.01, H102 1.18", "H118": "O117 0.99"}, "bader_charges_e": {"O98": -1.57, "H102": 0.67, "B113": 2.12, "Cl115": -0.7, "O117": -1.32, "H118": 0.68}, "gap_eV": {"r²SCAN+rVV10": 5.69, "HSE06-D3(BJ)": 6.51}, "dipole_e_Å": -0.27}, {"state": "intermediate 1", "is": "a minimum", "energy_eV": -1.51, "lengths_Å": {"H102–O117": 1.05, "H118–Cl115": 1.97, "B113–O98": 1.46, "O117–H118": 1.01, "O98–H102": 1.48, "B113–Cl115": 1.93}}, {"state": "intermediate 2", "is": "a minimum", "energy_eV": -1.98, "lengths_Å": {"H102–O117": 1.02, "H118–Cl115": 1.93, "B113–O98": 1.4, "O117–H118": 1.02, "O98–H102": 3.13, "B113–Cl115": 1.93}, "stiff_vibrations_per_cm": [1660, 1712, 2732, 2788, 2992, 3329], "bonded_neighbours_Å": {"O98": "B113 1.40, Si74 1.62", "H102": "O117 1.02", "B113": "O98 1.40, Cl114 1.83, Cl115 1.93, Cl116 1.95", "Cl115": "B113 1.93", "O117": "H119 1.01, H118 1.02, H102 1.02", "H118": "O117 1.02"}, "bader_charges_e": {"O98": -1.64, "H102": 0.71, "B113": 2.13, "Cl115": -0.68, "O117": -1.33, "H118": 0.67}, "gap_eV": {"r²SCAN+rVV10": 5.72, "HSE06-D3(BJ)": 6.54}, "dipole_e_Å": -0.32}, {"state": "saddle 2", "is": "a saddle", "energy_eV": -1.46, "lengths_Å": {"H102–O117": 0.98, "H118–Cl115": 1.43, "B113–O98": 1.34, "O117–H118": 1.39, "O98–H102": 3.14, "B113–Cl115": 2.94}, "angles_deg": {"H118–O117–H102": 113, "O98–H102–O117": 107, "O117–H118–Cl115": 170, "B113–Cl115–H118": 80, "H102–O98–B113": 94, "Cl115–B113–O98": 88}, "stiff_vibrations_per_cm": [1308, 1330, 1650, 3497, 3614, 3723], "bonded_neighbours_Å": {"O98": "B113 1.34, Si74 1.64", "H102": "O117 0.98", "B113": "O98 1.34, Cl114 1.76, Cl116 1.78", "Cl115": "H118 1.43", "O117": "H119 0.97, H102 0.98", "H118": "Cl115 1.43"}, "bader_charges_e": {"O98": -1.62, "H102": 0.68, "B113": 2.2, "Cl115": -0.56, "O117": -1.27, "H118": 0.5}, "gap_eV": {"r²SCAN+rVV10": 5.79, "HSE06-D3(BJ)": 6.59}, "dipole_e_Å": -0.41}, {"state": "the path's end", "is": "a minimum", "energy_eV": -1.47, "lengths_Å": {"H102–O117": 0.98, "H118–Cl115": 1.4, "B113–O98": 1.34, "O117–H118": 1.46, "O98–H102": 3.01, "B113–Cl115": 3.03}, "stiff_vibrations_per_cm": [1327, 1575, 1660, 3558, 3626, 3707], "bonded_neighbours_Å": {"O98": "B113 1.34, Si74 1.64", "H102": "O117 0.98", "B113": "O98 1.34, Cl114 1.75, Cl116 1.77", "Cl115": "H118 1.40", "O117": "H119 0.97, H102 0.98", "H118": "Cl115 1.40"}, "bader_charges_e": {"O98": -1.62, "H102": 0.67, "B113": 2.2, "Cl115": -0.54, "O117": -1.27, "H118": 0.48}, "gap_eV": {"r²SCAN+rVV10": 5.92, "HSE06-D3(BJ)": 6.74}, "dipole_e_Å": -0.39}, {"state": "the surface after the step", "is": "a minimum", "lengths_Å": {"B113–O98": 1.33}, "stiff_vibrations_per_cm": [1371, 3646], "bonded_neighbours_Å": {"O98": "B113 1.33, Si74 1.64", "B113": "O98 1.33, Cl114 1.75, Cl116 1.76"}, "bader_charges_e": {"O98": -1.61, "B113": 2.19}, "gap_eV": {"r²SCAN+rVV10": 6.63, "HSE06-D3(BJ)": 7.54}, "band_edges_from_the_vacuum_eV": {"r²SCAN+rVV10": {"highest_filled": -8.3, "lowest_empty": -1.67}, "HSE06-D3(BJ)": {"highest_filled": -9.03, "lowest_empty": -1.49}}, "dipole_e_Å": -0.2}, {"state": "the first leaving gas", "is": "a molecule of HCl", "lengths_Å": {"H118–Cl115": 1.28}, "stiff_vibrations_per_cm": [2976], "bonded_neighbours_Å": {"Cl115": "H118 1.28", "H118": "Cl115 1.28"}, "bader_charges_e": {"Cl115": -0.3, "H118": 0.3}, "homo_lumo_gap_eV": {"r²SCAN+rVV10": 7.79, "HSE06-D3(BJ)": 8.3}}, {"state": "the second leaving gas", "is": "a molecule of H₂O", "lengths_Å": {"H102–O117": 0.96}, "stiff_vibrations_per_cm": [1637, 3781, 3884], "bonded_neighbours_Å": {"H102": "O117 0.96", "O117": "H119 0.96, H102 0.96"}, "bader_charges_e": {"H102": 0.62, "O117": -1.25}, "homo_lumo_gap_eV": {"r²SCAN+rVV10": 7.2, "HSE06-D3(BJ)": 7.96}}]}, "structures": {"about": "Positions in Å of the reacting groups and the atoms that hold them, with the vacuum along +z. The slab is periodic in its plane, so two bonded atoms may be printed a cell apart. The minima and saddles are r²SCAN+rVV10's.", "the path's start": "Si74 1.17 10.50 12.44; O98 1.09 10.99 14.05; H102 1.74 11.77 14.40; B113 0.25 10.50 15.25; Cl114 -0.47 8.88 14.87; Cl115 1.42 10.37 16.69; Cl116 -1.02 11.79 15.58; O117 2.57 12.67 15.11; H118 2.37 12.33 16.01; H119 3.48 12.36 14.90", "saddle 1": "Si74 1.16 10.51 12.45; O98 1.10 11.01 14.04; H102 1.89 11.86 14.48; B113 0.27 10.54 15.20; Cl114 -0.48 8.91 14.88; Cl115 1.43 10.40 16.69; Cl116 -1.00 11.85 15.58; O117 2.62 12.55 15.11; H118 2.43 12.15 15.99; H119 3.55 12.22 14.85", "saddle 2": "Si74 1.15 10.53 12.32; O98 1.02 11.24 13.79; H102 2.48 13.64 15.20; B113 0.32 10.90 14.89; Cl114 -0.28 9.28 15.17; Cl115 2.88 10.50 16.28; Cl116 -0.24 12.20 15.97; O117 3.14 13.25 15.81; H118 2.91 11.92 16.11; H119 3.96 13.12 15.29", "the path's end": "Si74 1.15 10.52 12.32; O98 1.02 11.21 13.80; H102 2.43 13.48 15.18; B113 0.31 10.87 14.89; Cl114 -0.31 9.24 15.14; Cl115 2.95 10.34 16.27; Cl116 -0.22 12.14 16.00; O117 3.09 13.14 15.82; H118 2.91 11.73 16.12; H119 3.92 13.03 15.30"}, "notes_on_the_results": {"doubts": ["The top saddle is mostly the turn of a silanol that takes no part, so the barrier is in effect the rise to the path's end.", "The barrier counts from intermediate 2, in which a bond has already changed, and which lies 0.42 eV below the whole adsorbed gas."]}, "run_times": ["search for the step's paths with the learned potential PET-MAD and D3(BJ) (119 atoms): 9,398 s on 16 vCPUs (AMD EPYC).", "first guesses at the step's saddles with the learned potential PET-MAD and D3(BJ) (119 atoms): 264 s on 16 vCPUs (Intel Xeon).", "searches for saddles and their ends with a learned potential, and not DFT, 3 runs (119 atoms): 32 to 221 s each on one shared H100.", "relaxations with a learned potential, and not DFT, 2 runs (114 to 119 atoms): 26 to 28 s each on one shared H100.", "checks of the proposed structures with the learned potential PET-MAD and D3(BJ), 2 runs (119 atoms): 26 to 224 s each on 8 vCPUs (Intel Xeon).", "search for the lowest product with the learned potential PET-MAD and D3(BJ) (119 atoms): 334 s on 16 vCPUs (AMD EPYC).", "single points of a molecule or a capped cluster in HSE06-D3(BJ), ωB97M-V, r²SCAN+rVV10, in a triple-zeta basis, in PySCF, 11 runs (2 to 19 atoms): 8 to 211 s each on 8 vCPUs (AMD EPYC, Intel Xeon).", "CCSD(T) of a molecule or a capped cluster in a triple-zeta basis, with MP2 in a quadruple-zeta one, in PySCF, 5 runs (2 to 12 atoms): 7 to 43 s each on 8 vCPUs (AMD EPYC, Intel Xeon).", "CCSD(T) of a molecule or a capped cluster in a triple-zeta basis, with MP2 in a quadruple-zeta one, in PySCF, 6 runs (14 to 19 atoms): 180 to 874 s each on 16 vCPUs (Intel Xeon)."]}